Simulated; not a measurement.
{"formula": "Ba2HfO2S2", "space_group": "I4/mmm", "property": "large polarons", "method": {"name": "r²SCAN, by Fröhlich's model and Feynman's solution of it, from the band masses, the Born charges and the vibrations at Γ", "program": "dft", "known_error": "In our tests on six simple semiconductors and halides, the electrons' coupling lay within 20% of the value that follows from measurements in five (listed by Devreese, arXiv:cond-mat/0004497) and was half of it in CuCl (whose measured phonon we took from memory), and holes, edges of d or f bands and compounds of Pb, Bi or Po weren't tested."}, "notes": ["Spin–orbit coupling is left out. Where an edge is made of the levels of Hf, other than s levels, it can change that carrier's mass severalfold, and the other values change with the mass.", "Masses are in electron masses, at the polar phonons' energy from each band edge, and α is the Fröhlich coupling. The model leaves out short-range forces, which can trap a carrier whatever its α.", "Here k is in the reciprocal vectors of the cell that is given.", "The remaining notes are on the crystal's structure and ground state.", "The gap in r²SCAN is typically 20 to 30% too narrow, by our tests.", "With spin–orbit coupling a gap in r²SCAN is usually too narrow, so it needn't be nearer the real one than the gap without."], "structure": {"cell": {"a": 4.314, "c": 15.804}, "sites": [["Ba", "4e", 0, 0, 0.3682], ["Hf", "2a", 0, 0, 0], ["O", "4c", 0, 0.5, 0], ["S", "4e", 0, 0, 0.1627]], "relaxed_in": "r²SCAN", "starting_structure": "a calculated one from the Alexandria database"}, "values": {"electron_frohlich_coupling": 2.89, "electron_polaron_binding_meV": 129, "electron_polaron_mass_m_e": 1.3, "hole_frohlich_coupling": 2.89, "hole_polaron_binding_meV": 127, "hole_polaron_mass_m_e": 1.3, "mean_longitudinal_polar_phonon_meV": 43}, "ground_state": {"method": "r²SCAN", "program": "dft", "energy_above_hull_meV_per_atom": 87, "magnetic_order": "none"}, "notes_on_the_results": {"notes": ["ε∞ is 4.97 and ε₀ is 74.3, and 1/ε∞ − 1/ε₀, as a mean over directions, is 0.185. The longitudinal polar modes that screen most lie between 25 and 56 meV.", "Electrons, at a point near k = (0.07, 0.07, 0): the conductivity mass is 0.67, and α uses ⟨√m⟩² = 0.73. Summed over the polar modes, α is 2.89, and with a mean phonon of 43 meV the length √(ħ/2mω) is 11.0 Å. The polaron is bound by 129 meV, and its mass is 1.3. By direction and band, the masses run from about 0.51 to 1.8 or more, so one mass stands for them only roughly.", "Holes, at Γ: the conductivity mass is 0.68, and α uses ⟨√m⟩² = 0.73, over 2 bands. Summed over the polar modes, α is 2.89, and with a mean phonon of 42 meV the length √(ħ/2mω) is 11.1 Å. The polaron is bound by 127 meV, and its mass is 1.3. The bands' mixing, which is left out, would make the polaron heavier. By direction and band, the masses run from about 0.24 to 2.1 or more, so one mass stands for them only roughly. Another valley at the zone-boundary point k = (0.5, 0.5, 0), 0.10 eV further from the gap, is left out."]}, "run_times": {"this_property": ["r²SCAN DFPT Γ-point phonons, permittivity and Born charges with their ground state (7 atoms, 100 k-points, further k-points of its own for the field's response): 23 s on 16 vCPUs (Intel Xeon).", "r²SCAN single point with band energies, 5 runs (7 atoms, 64 k-points): from 7 s (bands at 4 k-points) to 20 s (bands at 91 k-points) on 4 vCPUs (Intel Xeon), summing to 59 s.", "Together these used 10 vCPU-minutes."]}}